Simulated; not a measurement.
{"formula": "FrSF5", "space_group": "Pnma", "property": "electric field gradients and quadrupole couplings", "method": {"name": "r²SCAN", "program": "dft", "known_error": "In our tests on 74 crystals, 83 quadrupole couplings of various elements lay typically 10% from the measured ones, and within 25% four times in five, though small ones can be far off."}, "notes": ["The gradients are for atoms at rest. Vzz is the tensor's principal value of largest size. A coupling is the size of eQVzz/h, for the isotope's tabulated quadrupole moment Q (Stone, IAEA, INDC(NDS)-0833, 2021). A site's number counts its element's sites in the structure's order.", "We haven't compared a gradient at Fr with measurement, so the known error doesn't cover it.", "The values leave out spin–orbit coupling.", "The remaining notes are on the crystal's structure and ground state.", "Nearly all the compounds of Fr from which the hull is built are copies of like elements' compounds, so a missing competing phase is likelier than usual.", "The gap of a halide in r²SCAN is typically 25 to 35% too narrow, by our tests."], "values": {"sites": {"Fr": {"Vzz_1e21_V_per_m2": 7.88, "asymmetry": 0.72}, "S": {"Vzz_1e21_V_per_m2": -13.8, "asymmetry": 0.0, "Vzz_axis": "towards a neighbouring F", "isotope": "33S", "quadrupole_coupling_size_MHz": 23.1, "highest_NQR_line_MHz": 11.6}, "F1": {"Vzz_1e21_V_per_m2": 28.4, "asymmetry": 0.02}, "F2": {"Vzz_1e21_V_per_m2": 18.5, "asymmetry": 0.06}, "F3": {"Vzz_1e21_V_per_m2": 19.8, "asymmetry": 0.07}}}, "structure": {"cell": {"a": 10.106, "b": 6.677, "c": 8.247}, "sites": [["Fr", "4c", 0.1591, 0.25, 0.1513], ["S", "4c", 0.0956, 0.25, 0.6495], ["F", "4c", 0.2484, 0.25, 0.7028], ["F", "8d", 0.079, 0.0617, 0.8], ["F", "8d", 0.1421, 0.0683, 0.5108]], "relaxed_in": "r²SCAN", "starting_structure": "a guess, made by putting other elements into another crystal's structure, with its cell estimated from like compounds, by learned potentials and a fit to DFT's volumes"}, "ground_state": {"method": "r²SCAN", "program": "dft", "energy_above_hull_meV_per_atom": 0, "magnetic_order": "none"}, "notes_on_the_results": {"notes": ["Among the atoms of S, Vzz lies along 2 different directions.", "By Löwdin's projections, S's p orbital along the axis of Vzz holds 0.99 electrons, and the two across it 0.72 each on average. These counts move charge from anions to cations, so they compare only between sites with like neighbours, and to about 0.03 electron. In our tests such counts followed large changes of a gradient, but not always those of about 10%."]}, "run_times": {"this_property": ["r²SCAN single point with electric field gradients (28 atoms, 72 k-points): 13 s on 16 vCPUs (AMD EPYC).", "r²SCAN single point (28 atoms, 72 k-points): 17 s on 16 vCPUs (Intel Xeon).", "Together these used 8.0 vCPU-minutes."]}}